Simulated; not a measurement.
{"formula": "Cu3BrCl3", "space_group": "P6_3/m", "property": "electric field gradients and quadrupole couplings", "method": {"name": "r²SCAN+U+rVV10 (U = 3 eV on Cu)", "program": "dft", "known_error": "In our tests on 74 crystals, none a known magnet or with a U, 83 quadrupole couplings lay typically 10% from the measured ones, but small ones can be far off, and in four salts with nearly degenerate d orbitals Fe's Mössbauer splittings were mostly 1.6 to 3 times too large."}, "notes": ["The gradients are for atoms at rest. Vzz is the tensor's principal value of largest size. A coupling is the size of eQVzz/h, for the isotope's tabulated quadrupole moment Q (Stone, IAEA, INDC(NDS)-0833, 2021).", "The gradients are those of the magnetic state, whose order, uneven filling of the orbitals or slight distortion can give a site a gradient or an asymmetry that the structure's symmetry forbids. Where it makes a site's atoms differ, the largest is given. An NQR line leaves out the hyperfine field of that order, which would split it.", "The remaining notes are on the crystal's structure and ground state.", "r²SCAN+U+rVV10 can choose the wrong magnetic order, or give one to a crystal that really has none."], "caution": "Some of these results are doubtful; see the notes after them.", "structure": {"cell": {"a": 10.17, "c": 3.797}, "sites": [["Cu", "6h", 0.162, 0.3969, 0.25], ["Br", "2c", "1/3", "2/3", 0.25], ["Cl", "6h", 0.3247, 0.3006, 0.25]], "relaxed_in": "r²SCAN+U+rVV10 (U = 3 eV on Cu)", "starting_structure": "a calculated one from the Alexandria database"}, "values": {"sites": {"Cu": {"Vzz_1e21_V_per_m2": -0.89, "asymmetry": 0.38, "Vzz_axis": "at right angles to c (towards a neighbouring Br)", "isotope": "63Cu", "quadrupole_coupling_size_MHz": 4.71, "highest_NQR_line_MHz": 2.41}, "Br": {"Vzz_1e21_V_per_m2": -21.1, "asymmetry": 0.0, "isotope": "79Br", "quadrupole_coupling_size_MHz": 158, "highest_NQR_line_MHz": 78.8}, "Cl": {"Vzz_1e21_V_per_m2": -13.1, "asymmetry": 0.14, "isotope": "35Cl", "quadrupole_coupling_size_MHz": 25.9, "highest_NQR_line_MHz": 13.0}}}, "ground_state": {"method": "r²SCAN+U+rVV10", "program": "dft", "energy_above_hull_meV_per_atom": 51, "magnetic_order": "ferromagnetic", "kind_of_order_is_decided_in_this_method": false}, "notes_on_the_results": {"notes": ["By Löwdin's projections, Cu's d orbitals hold 9.77 electrons, and dxy + dx²−y² − (dxz + dyz)/2 − dz² is −0.03, with z along the axis of Vzz. These counts move charge from anions to cations, so they compare only between sites with like neighbours, and to about 0.03 electron. A positive imbalance makes Vzz more positive, but uneven p orbitals, which aren't counted, often outweigh it.", "At Br and Cl, a coarser mesh of k-points may change the gradient by up to a quarter, or by 0.04 × 10²¹ V/m² where it is small.", "The remaining notes are on the crystal's structure and ground state.", "The magnetic order is undecided, since a rougher run with opposed spins, which are slight within the atomic spheres, ended near or below parallel spins and wasn't followed up.", "The crystal comes out as a metal with its U, which suits insulators: a U favours moments, and an order of charges or orbitals that would open a gap can be missed."]}, "run_times": {"this_property": ["r²SCAN+U+rVV10 single point with electric field gradients, 2 runs (14 atoms, spin-polarised): 27 s (325 k-points) and 54 s (833 k-points) on 16 vCPUs (AMD EPYC).", "r²SCAN+U+rVV10 single point (14 atoms, 325 k-points, spin-polarised): 80 s on 16 vCPUs (Intel Xeon).", "Together these used 43 vCPU-minutes."]}}